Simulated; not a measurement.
{"formula": "KTl2UCl6", "space_group": "C2/m", "property": "magnetic ground state among collinear orders", "method": {"name": "r²SCAN+U (U = 1 eV on uranium)", "program": "dft", "known_error": "On oxides and halides of Ce and uranium we have tested it on only two measured magnets, which are too few to give its error."}, "notes": ["The moments are spins alone, and a site's is that within a sphere whose radius is about 0.4 of its atom's shortest bond.", "The values with spin–orbit coupling rest on a further run, with no atom moved and the spins started along c. All the others leave it out. A small change in an actinide's spin doesn't show that the coupling matters little.", "The moments on uranium are the spins alone, without the orbital moment, which opposes the spin and is usually as large or larger. The real moments on uranium, and their order, may be quite different, or they may vanish.", "In our tests on UO₂, CeO₂ and CeF₃, the gap in r²SCAN+U was about 1 to 3 eV too narrow (against the measured gaps in Chen and Kaltsoyannis, J. Phys. Chem. C 126, 11426, 2022; Lukens et al., Chemical Science, 2023; and Itoh et al., Journal of Luminescence, 2009).", "With spin–orbit coupling a gap in r²SCAN+U is usually too narrow, so it needn't be nearer the real one than the gap without."], "caution": "Some of these results are doubtful; see the notes after them.", "structure": {"cell": {"a": 13.272, "b": 7.755, "c": 7.972, "beta": 123.62}, "sites": [["K", "2a", 0, 0, 0], ["Tl", "4i", 0.2471, 0, 0.7144], ["U", "2d", 0, 0.5, 0.5], ["Cl", "4i", 0.2722, 0, 0.1484], ["Cl", "8j", 0.0778, 0.2534, 0.3447]], "relaxed_in": "r²SCAN+U (U = 1 eV on uranium)", "starting_structure": "a calculated one from the Alexandria database"}, "values": {"magnetic_order": "ferromagnetic", "kind_of_order_is_decided_in_this_method": false, "net_moment_μB_per_formula_unit": 3.0, "magnetisation_T": 0.1, "site_moments_μB": {"U": 2.71}, "with_spin_orbit": {"sizes_of_spin_moments_μB": {"U": 2.6}, "net_spin_moment_μB_per_formula_unit": 2.9}, "without_it_on_the_same_k_points": {"sizes_of_spin_moments_μB": {"U": 2.71}, "net_spin_moment_μB_per_formula_unit": 3.0}}, "ground_state": {"method": "r²SCAN+U", "program": "dft", "energy_above_hull_meV_per_atom": 42}, "notes_on_the_results": {"notes": ["The magnetic order is undecided, since the lowest states are too close to rank with confidence. One of them has opposed spins and no net moment, and the values are for another. The spins lie 7.7 Å or more apart and hardly couple, so they would be paramagnetic at all but the lowest temperatures.", "This is the lowest state found from seven collinear starts. With the full k-points, and relaxed only where that promised a gain, the best other state, in which the share of U–U pairs that are opposed is half at 7.69 Å and all at 7.97 Å, lies within 0.1 meV per U of it.", "The electrons with a U may settle in several states, and this is the lowest that a search found in this cell."]}}